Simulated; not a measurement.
{"formula": "CuIn2GeO6", "space_group": "P1", "property": "band gap", "method": {"name": "HSE06, without phonons or spin–orbit coupling", "program": "dft", "known_error": "In our tests on nine magnetic oxides of copper, HSE06's gap was always wider than the measured one, by 1.4 eV on average."}, "notes": ["Whether the gap is direct is judged in the zone of the magnetic cell, which is twice as large as the crystal's primitive cell and folds its bands.", "Excitations within a partly filled d shell can absorb light far below this gap.", "HSE06 with spin–orbit coupling isn't set up here for magnets.", "Spin–orbit coupling, which is left out, may change this gap.", "The remaining notes are on the crystal's structure and ground state.", "r²SCAN can choose the wrong magnetic order, or give one to a crystal that really has none."], "structure": {"cell": {"a": 5.141, "b": 5.301, "c": 5.405, "alpha": 62.79, "beta": 89.8, "gamma": 61.77}, "sites": [["Cu", "1a", 0, 0, 0], ["In", "1a", 0.2142, 0.5565, 0.646], ["In", "1a", 0.7302, 0.5437, 0.1609], ["Ge", "1a", 0.5074, 0.9778, 0.5232], ["O", "1a", 0.1508, 0.0712, 0.3078], ["O", "1a", 0.297, 0.0714, 0.801], ["O", "1a", 0.423, 0.4077, 0.3387], ["O", "1a", 0.6108, 0.5302, 0.7788], ["O", "1a", 0.7792, 0.8295, 0.3109], ["O", "1a", 0.8831, 0.8172, 0.8079]], "relaxed_in": "r²SCAN", "starting_structure": "a calculated one from the Alexandria database"}, "values": {"band_gap_eV": 3.1, "gap_type": "direct", "least_direct_gap_eV": 3.1, "band_gap_with_spin_orbit_eV": null, "sizes_of_the_largest_moments_within_atomic_spheres_μB": {"Cu": 0.76}}, "ground_state": {"method": "r²SCAN", "program": "dft", "energy_above_hull_meV_per_atom": 78, "band_gap_eV": 1.15, "magnetic_order": "antiferromagnetic"}, "run_times": {"this_property": ["HSE06 single point with band energies (20 atoms, 32 k-points, bands at 3 k-points, spin-polarised): 66 s on 16 vCPUs (AMD EPYC)."]}}